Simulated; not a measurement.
{"formula": "Ba2MnPuS5", "space_group": "Cmc2_1", "property": "band gap", "method": {"name": "HSE06, without phonons or spin–orbit coupling", "program": "dft", "known_error": "We have no test on such magnets, and in our tests on four magnetic dioxides of actinides HSE06 missed the measured gap by 0.3 eV on average."}, "notes": ["Whether the gap is direct is judged in the zone of the magnetic cell, which is twice as large as the crystal's primitive cell and folds its bands.", "HSE06 can hold up moments and open a false gap in a compound that is really a metal, as many with one d electron or a mixed valence are.", "Spin–orbit coupling, which is left out, splits a partly filled f shell, and may change this gap markedly.", "The remaining notes are on the crystal's structure and ground state.", "A partly filled 5f shell has several states in r²SCAN, and a calculation can end in one that is up to 0.1 eV per atom above the lowest, with another gap and another ranking of the magnetic orders.", "r²SCAN puts the filled 5f levels of plutonium too high and the empty ones too low, so the real gap may be much wider than r²SCAN's.", "r²SCAN+rVV10 can choose the wrong magnetic order, or give one to a crystal that really has none."], "caution": "The crystal's structure or ground state is in some doubt; see the notes after the results.", "structure": {"cell": {"a": 4.17, "b": 17.677, "c": 12.716}, "sites": [["Ba", "4a", 0, 0.1102, 0], ["Ba", "4a", 0, 0.1258, 0.3674], ["Mn", "4a", 0, 0.4456, 0.2468], ["Pu", "4a", 0, 0.2034, 0.6673], ["S", "4a", 0, 0.0503, 0.6534], ["S", "4a", 0, 0.291, 0.0292], ["S", "4a", 0, 0.3121, 0.3082], ["S", "4a", 0, 0.3509, 0.6811], ["S", "4a", 0, 0.4975, 0.9107]], "relaxed_in": "r²SCAN+rVV10", "starting_structure": "a calculated one from the Alexandria database"}, "values": {"band_gap_eV": 1.26, "gap_type": "indirect", "least_direct_gap_eV": 1.31, "band_gap_with_spin_orbit_eV": null}, "ground_state": {"method": "r²SCAN+rVV10", "program": "dft", "energy_above_hull_meV_per_atom": 12, "band_gap_eV": 0.45, "band_gap_with_spin_orbit_eV": 0.46, "magnetic_order": "antiferromagnetic"}, "notes_on_the_results": {"notes": ["HSE06 with spin–orbit coupling isn't set up here for magnets. The change that the coupling makes in r²SCAN+rVV10 would leave a gap of 1.27 eV, but what it does to this partly filled shell there needn't hold in HSE06.", "The remaining notes are on the crystal's structure and ground state.", "The ground state's moments on plutonium are the spins alone, without the orbital moments that spin–orbit coupling brings. The real moments on plutonium, and their order, may be quite different, or they may vanish.", "In its magnetic order, a distortion strains the crystal by up to 0.4% and shifts atoms by up to 0.03 Å, which is averaged out in the structure that is given.", "The ground state's band edges weren't searched for again with spin–orbit coupling, so its gap with that may be too wide."]}, "run_times": {"this_property": ["HSE06 single point with band energies, 2 runs (36 atoms, 6 k-points, bands at 7 k-points, spin-polarised): 25 to 43 min each on 32 vCPUs (Intel Xeon).", "PBEsol+U single point, 2 runs (36 atoms, 4 k-points, spin-polarised): 40 s to 1.9 min each on 4 vCPUs (AMD EPYC).", "PBEsol+U search for the lowest filling of the orbitals (36 atoms, 4 k-points, spin-polarised, light settings): 2.8 min on 16 vCPUs (Intel Xeon).", "Together these used 37 vCPU-hours."]}}